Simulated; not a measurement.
{"formula": "MnWO3", "space_group": "R-3", "property": "surface energy and band edges", "of": {"face": "(1 0 -1 4)", "termination": "O, with 2 O at 0.77 Å beneath it as cut"}, "method": {"name": "r²SCAN+U (U = 1.7 eV on Mn and 3 eV on W) on a slab", "program": "dft"}, "notes": ["Those differ slightly, which adds to the error of any difference between the runs, and can by itself fail a check.", "The cut parts a slightly buckled plane of atoms, and a face that ends in the whole plane can have very different values.", "The cut breaks 14.6 Mn–O (2.08 to 2.35 Å) and 4.9 W–O (2.08 Å) bonds per nm², for the two new faces together.", "In the slab, the orbitals that have a U started from the crystal's own filling. The free atoms were slightly shaken. The outer ions' other fillings weren't searched, and one may lie lower.", "The slab is bare and stoichiometric. A learned potential (PET-OMat) chose its cut and starting positions, from which r²SCAN+U relaxed it.", "The values leave out spin–orbit coupling.", "The remaining notes are on the crystal's structure and ground state.", "The gap in r²SCAN+U may be too narrow, but a U on Mo or W can also open a gap in a crystal that is really a metal.", "The magnetic orders were compared without spin–orbit coupling, which is strong on W, and can change which is lowest.", "r²SCAN+U can choose the wrong magnetic order, or give one to a crystal that really has none."], "caution": "Some of these results are doubtful; see the notes after them.", "structure": {"cell": {"a": 5.274, "c": 14.649}, "sites": [["Mn", "6c", 0, 0, 0.1366], ["W", "6c", 0, 0, 0.3445], ["O", "18f", 0.015, 0.3105, 0.2543]], "relaxed_in": "r²SCAN+U (U = 1.7 eV on Mn and 3 eV on W)", "starting_structure": "a calculated one from the Open Quantum Materials Database", "slab": {"atoms": 40, "thickness_A": 11.4, "surface_cell": {"a": 5.27, "b": 7.81, "gamma": 90.0}}}, "values": {"surface_energy_J_per_m2": null, "ionisation_energy_eV": null, "electron_affinity_eV": null}, "ground_state": {"method": "r²SCAN+U", "program": "dft", "energy_above_hull_meV_per_atom": 140, "magnetic_order": "ferrimagnetic"}, "notes_on_the_results": {"notes": ["The slab, or the cell that it's set against, may not have kept the crystal's state of spins and orbitals. So its figures are unreliable, and none is given as a value.", "The remaining notes are on the crystal's structure and ground state.", "The lowest calculated mixture of competing phases rests on the fitted energy of W, with which that metal's compounds are usually off by 0.1 eV for each of its atoms, and seldom by over 0.3. Alloys and other metal-rich compounds of W are left out in r²SCAN+U, and one of them might lower the mixture.", "A U works against bonds between atoms of Mo or W, and favours moments in their place. In this crystal, atoms of Mo or W have moments, and their polyhedra share edges or faces. Not all such neighbours really bond. But if these do, their moments, their couplings and the gap may be false, and a form with shorter bonds may be more stable. An oxide may also seem much more stable than it is: of 36 with such moments, the U lowered the energy above the hull in 28, and by over 100 meV per atom in 11."], "on_the_method": {"known_error": "None applies, since it gives no value."}}, "run_times": {"this_property": ["The learned potential PET-OMat, first guess at the structure, which DFT may not use (10 atoms): 9 s on 4 vCPUs (AMD EPYC).", "The learned potential PET-OMat, screening and relaxations of candidate slabs, 3 runs (at most 96 atoms): from 84 s (1 face) to 4.4 min (14 faces) on 16 vCPUs, summing to 7.4 min.", "r²SCAN+U relaxation in a fixed cell, 7 runs (spin-polarised): from 15 s (10 atoms, 80 k-points, 5 steps) to 2.9 min (50 atoms, 16 k-points, cell with vacuum, 6 steps) on 16 vCPUs (AMD EPYC), summing to 8.8 min.", "r²SCAN+U single point, 3 runs (10 atoms, spin-polarised): from 18 s (108 k-points) to 19 s (96 k-points) on 4 vCPUs (AMD EPYC), summing to 56 s.", "r²SCAN+U single point, 5 runs (spin-polarised, cell with vacuum): from 15 s (30 atoms, 9 k-points) to 51 s (50 atoms, 16 k-points) on 16 vCPUs (AMD EPYC), summing to 2.9 min.", "r²SCAN+U single point with band energies (50 atoms, 16 k-points, bands at 38 k-points, spin-polarised, cell with vacuum): 2.5 min on 16 vCPUs (AMD EPYC).", "r²SCAN+U single point with band energies (10 atoms, 4×4×4 k-mesh, bands at 1 k-point, spin-polarised): 11 s on 4 vCPUs (AMD EPYC).", "HSE06 single point with band energies (10 atoms, 4×4×4 k-mesh, bands at 1 k-point, spin-polarised): 25 s on 16 vCPUs (AMD EPYC).", "PBEsol+U single point, 2 runs (10 atoms, 25 k-points, spin-polarised): 5 s each on 4 vCPUs (AMD EPYC).", "PBEsol+U search for the lowest filling of the orbitals (10 atoms, 25 k-points, spin-polarised, light settings): 23 s on 4 vCPUs (AMD EPYC).", "HSE06 single point with band energies (10 atoms, 4×4×4 k-mesh, bands at 1 k-point, spin-polarised): 41 s on 16 vCPUs (AMD EPYC).", "HSE06 single point (30 atoms, 9 k-points, spin-polarised, cell with vacuum): 16 min on 16 vCPUs (AMD EPYC).", "Together these used 11 vCPU-hours.", "These runs were for 3 cuts of its faces together."]}}